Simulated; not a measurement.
{"formula": "TlBiPa2O8", "space_group": "I-4", "property": "effective masses", "method": {"name": "r²SCAN without spin–orbit coupling or phonons, as the bare bands' conductivity masses, averaged over each edge's carriers at 300 K", "program": "The DFT code and BoltzTraP2 26.3.1", "known_error": "We have no test on f bands, whose masses depend strongly on the functional."}, "notes": ["A carrier's mass is the harmonic mean over directions.", "The distance to the next band is the least at one k-point, among the states within 0.1 eV of the edge.", "Values are capped at 50 mₑ. A heavier mass is only rough, and the interpolation's noise can make it far too light.", "In reality an actinide's 5f bands are much changed by spin–orbit coupling and by correlation, which are left out, so the figures for any edge that is made of them are only a rough guide.", "Coordinates of k are in the reciprocal axes of the conventional cell.", "The remaining notes are on the crystal's structure and ground state.", "Few compounds of Pa have been made, so a missing competing phase is likelier than usual.", "Where empty 5f levels set the gap, that in r²SCAN can be far narrower than a hybrid functional's, and we haven't tested it against measurement."], "caution": "Some of these results are doubtful; see the notes after them.", "structure": {"cell": {"a": 5.469, "c": 10.9}, "sites": [["Tl", "2a", 0, 0, 0], ["Bi", "2c", 0, 0.5, 0.25], ["Pa", "2b", 0, 0, 0.5], ["Pa", "2d", 0, 0.5, 0.75], ["O", "8g", 0.2057, 0.2278, 0.6406], ["O", "8g", 0.2307, 0.2481, 0.8913]], "relaxed_in": "r²SCAN", "starting_structure": "a calculated one from the Alexandria database"}, "values": {"electron_mass_mₑ": 2.4, "electron_masses_by_direction_mₑ": {"in the ab plane": 1.6, "along c": "over 50"}, "electron_density_of_states_mass_mₑ": 4.7, "effective_density_of_conduction_states_at_300_K_per_cm3": 2.6e+20, "conduction_bottom_at": "Γ", "distance_to_the_next_conduction_band_eV": 0.78, "hole_mass_mₑ": 0.96, "hole_masses_by_direction_mₑ": {"in the ab plane": 0.65, "along c": 26}, "hole_density_of_states_mass_mₑ": 2.3, "effective_density_of_valence_states_at_300_K_per_cm3": 8.6e+19, "valence_top_at": "zone-boundary point k = (0.5, 0.5, 0.5)", "distance_to_the_next_valence_band_eV": 1.13}, "ground_state": {"method": "r²SCAN", "program": "dft", "energy_above_hull_meV_per_atom": 25, "magnetic_order": "none"}, "notes_on_the_results": {"notes": ["Electrons, whose edge lies at Γ: 1.60 mₑ in the ab plane and 110 along c, with a harmonic mean of 2.39. Their density-of-states mass, with all bands and valleys, is 4.74 mₑ. At the edge's own wavevector, the next band lies 0.93 eV higher. Among the states within 0.1 eV of the edge, that vertical distance falls to about 0.78 eV.", "HSE06 puts the conduction bottom at zone-boundary point k = (0, 0, 1), so the electrons' masses may differ from these.", "With spin–orbit coupling the conduction bottom is at the zone-boundary point k = (0, 0, 1), so the electrons' masses may differ from these."]}, "run_times": {"this_property": ["r²SCAN single point with band energies (12 atoms, 75 k-points, bands at 67 k-points): 24 s on 4 vCPUs (Intel Xeon).", "r²SCAN single point with band energies, 4 runs (12 atoms, 75 k-points): from 16 s (bands at 259 k-points) to 36 s (bands at 289 k-points) on 16 vCPUs (Intel Xeon), summing to 1.7 min.", "BoltzTraP2, band interpolation and Boltzmann transport (12 atoms, 2 bands, 575 irreducible k-points): 5 s on 4 vCPUs (AMD EPYC).", "Together these used 29 vCPU-minutes."]}}